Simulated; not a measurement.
{"material": "amorphous ZnSnO₃", "defect": "Al in place of Zn", "method": "These results are calculated by density functional theory, in the hybrid HSE06 unless a key names another functional. The film is modelled by 6 periodic cells, with no surface, which were chosen from 8 for a low energy and a wide gap. First the learned potential PET-MAD-S 1.6 quenched them from the melt at about 60 K/ps, with springs to keep hot anions from pairing. r²SCAN then aged each by keeping whichever of over 100 local disturbances lowered it, and r²SCAN+rVV10 relaxed it to zero stress. Plain r²SCAN then relaxed its atoms once more. Each site is a random Zn atom of a cell. The film only relaxes about the defect, and isn't melted or annealed with it, so an impurity that was there during growth may be bonded otherwise. Our plane-wave PAW DFT code relaxed each charge at fixed volume and spin, first in r²SCAN (500 eV) from distorted starts and from the neighbouring charges' structures, and then in HSE06 (450 eV) from the best of those, at the k-point (¼, ¼, ¼), with Γ too for the band edges. Spin–orbit coupling and zero-point motion are left out. Charged cells have Kumagai and Oba's correction, and vertical levels that of Gake et al., both in our own code, with the film's dielectric constants from perturbation theory in r²SCAN, at Γ in one to three of its cells.", "known_error": "In our tests, mostly on vacancies, H and main-group guests in oxides and nitrides, a site's thermodynamic level in HSE06 moved by 0.05 eV in VASP at the same structures (root mean square), by 0.2 in a cell four times as large, and by 0.2 with 60% more starts, which moved a mean of six sites by 0.1. Most hardly moved, and a few by 1 eV or more. Those starts moved HSE06's vertical levels by 0.4 eV, and formation energies in both HSE06 and r²SCAN by 0.2, apart from two sites in Si₃N₄. Where we compared them, HSE06's gaps of such cells lay from about 1.5 eV under measured ones (SiO₂ and AlN) to about 1 over (Nb₂O₅), so whether a level near an edge is in a real film's gap isn't settled.", "check_against_measurements": "In HSE06, eleven vertical levels in amorphous oxides were 0.9 eV from measured absorption, photoemission and detrapping energies (root mean square), which misses our bar of 0.6, though an absorption also has the attraction that these leave out. The error in a change was 1.2 eV, against 2.1 for predicting none. HSE06's thermodynamic levels in two silicate glasses failed against redox potentials in melts: under 80% of pairs were in order, and changes were worse than predicting none. A melt compensates each charge and these cells don't, and the errors follow the defect's charge, by about 1 eV for each unit.", "definitions": "A level is the Fermi level at which two relaxed charges are equal in energy, whatever barrier lies between them. A vertical level keeps the atoms of its first charge, and has no attraction between electron and hole. Each method's edges are its own highest filled and lowest empty levels of the same cell with nothing added. They can be tail states, and they and the film's own traps can lie on the miscoordinated atoms that a fast quench leaves. U is the level at which a charge gains an electron less that at which it loses one. It is given only at sites where every carrier is on or beside the defect, and the spin on the Al changes in both steps with no bond between anions made or broken, so its mean needn't be the difference of the mean levels. A carrier counts as spread if under about half of it lies in a sphere of 15 atoms' volume. So small a cell can't hold a shallow, hydrogen-like state. A state with no unpaired electron is spin-restricted. Each method has its own state of each charge, which is the lowest that it found, except that one with a spread carrier has to be 0.7 eV lower to count, and one with a carrier trapped elsewhere 0.5 eV. Charges that weren't tried can be lower, as the film itself can trap further carriers. A bond is any contact within 0.45 Å of the covalent radii's sum that no third atom bridges at over 80°. Formation energies have the Fermi level at the method's own valence edge, and exchange atoms with fcc Al and hcp Zn. They leave out what the glass itself gained, where undoing the defect shows a gain. If the Al held all the change, its formal valence would be the charge plus 2. An atom's spin or share is that in its Voronoi cell.", "charges_tried": ["+1", "0"], "site": "5 of 6", "place_angstrom": [3.4, 3.05, 8.45], "bonds_of_the_Zn_that_was_there_in_r2scan": "O at 1.89, O at 1.91, O at 2.01, O at 2.11 Å", "the_host_cells_atoms_by_number_of_bonds_in_r2scan": {"O": {"3": 44, "4": 19}, "Sn": {"5": 6, "6": 15}, "Zn": {"3": 1, "4": 15, "5": 5}}, "structure_before_relaxing_made_from_the_r2scan_host": {"lattice_angstrom": [[10.829, -0.054, -0.116], [-0.051, 10.991, 0.168], [-0.115, 0.17, 10.831]], "positions_angstrom": {"O1": [5.59, 1.34, 6.99], "O2": [10.02, 7.13, 3.83], "O3": [5.53, 1.42, 10.45], "O4": [0.97, 8.15, 5.74], "O5": [3.1, 6.61, 8.19], "O6": [7.96, 2.64, 5.92], "O7": [8.58, 5.85, 9.74], "O8": [3.0, 1.12, 8.79], "O9": [9.78, 3.94, 2.46], "O10": [4.75, 8.95, 3.37], "O11": [2.29, 5.01, 5.63], "O12": [2.45, 0.02, 1.31], "O13": [3.14, 5.42, 10.56], "O14": [0.18, 4.65, 10.52], "O15": [4.3, 9.68, 7.27], "O16": [6.32, 9.38, 0.71], "O17": [3.99, 10.98, 5.03], "O18": [1.65, 11.0, 6.86], "O19": [8.86, 8.48, 10.56], "O20": [10.04, 9.82, 4.89], "O21": [0.06, 1.63, 1.02], "O22": [8.53, 11.06, 10.57], "O23": [6.7, 10.26, 5.08], "O24": [7.37, 0.75, 2.51], "O25": [5.36, 3.75, 1.13], "O26": [0.18, 2.15, 6.53], "O27": [10.34, 6.23, 1.42], "O28": [4.1, 4.98, 3.24], "O29": [10.47, 1.85, 9.08], "O30": [9.43, 8.11, 7.89], "O31": [7.02, 9.9, 8.58], "O32": [8.67, 6.55, 5.96], "O33": [-0.08, 9.27, 1.86], "O34": [9.08, 0.14, 7.23], "O35": [9.76, 4.13, 7.56], "O36": [1.73, 3.93, 8.41], "O37": [1.72, 7.09, 3.13], "O38": [7.68, 6.02, 1.39], "O39": [1.74, 1.89, 4.02], "O40": [0.34, 10.25, 9.75], "O41": [8.08, 3.14, 0.38], "O42": [8.03, 9.15, 2.89], "O43": [6.97, 3.7, 3.3], "O44": [9.81, 1.39, 3.95], "O45": [5.64, 7.29, 9.68], "O46": [4.26, 2.4, 3.42], "O47": [1.15, 7.55, 10.08], "O48": [1.65, 4.16, 2.46], "O49": [5.39, 4.43, 5.74], "O50": [2.81, 2.67, 11.07], "O51": [6.69, 6.54, 3.9], "O52": [7.55, 2.42, 8.59], "O53": [7.12, 5.17, 7.52], "O54": [5.1, 3.88, 8.73], "O55": [4.78, 6.73, 1.62], "O56": [3.26, 2.58, 6.41], "O57": [4.83, 0.5, 1.97], "O58": [1.57, 10.34, 3.98], "O59": [0.53, 6.11, 7.54], "O60": [10.59, 4.4, 4.78], "O61": [3.67, 9.74, 10.33], "O62": [3.77, 7.46, 5.21], "O63": [6.07, 7.85, 6.53], "Sn64": [9.12, 9.78, 8.98], "Sn65": [6.37, 3.23, 7.13], "Sn66": [3.69, 0.75, 10.75], "Sn67": [3.3, 4.15, 1.37], "Sn68": [0.3, 5.53, 3.24], "Sn69": [3.69, 3.75, 4.83], "Sn70": [9.11, 6.01, 7.84], "Sn71": [0.68, 4.13, 6.64], "Sn72": [3.1, 0.59, 3.19], "Sn73": [9.31, 4.73, 0.6], "Sn74": [6.05, 5.35, 2.4], "Sn75": [2.3, 6.93, 6.41], "Sn76": [0.51, 0.6, 5.14], "Sn77": [6.04, 2.21, 2.37], "Sn78": [6.69, 6.14, 5.83], "Sn79": [0.55, 8.67, 3.74], "Sn80": [3.68, 0.59, 6.79], "Sn81": [4.95, 9.14, 5.39], "Sn82": [1.51, 5.75, 9.39], "Sn83": [6.21, 10.0, 2.59], "Sn84": [9.23, 2.17, 7.5], "Zn85": [6.58, 10.94, 10.15], "Zn86": [8.8, 9.61, 1.2], "Zn87": [7.02, 11.01, 6.89], "Zn88": [4.63, 5.74, 9.18], "Zn89": [8.48, 10.83, 4.2], "Zn90": [3.67, 7.14, 3.21], "Zn91": [6.38, 3.17, 10.1], "Zn92": [0.3, 2.49, 2.72], "Zn93": [9.81, 8.19, 5.99], "Zn94": [5.59, 8.6, 8.3], "Zn95": [10.76, 7.73, 0.39], "Zn96": [8.34, 7.21, 2.96], "Zn97": [9.13, 1.87, 10.69], "Zn98": [0.98, 0.76, 8.34], "Zn99": [8.88, 3.23, 4.21], "Zn100": [0.57, 10.82, 0.89], "Zn101": [7.39, 7.23, 10.49], "Zn102": [1.99, 9.17, 9.72], "Zn103": [4.83, 8.13, 0.33], "Zn104": [0.9, 2.86, 10.41], "Al105": [3.4, 3.05, 8.45]}}, "gap_in_hse06_ev": 2.44, "gap_in_r2scan_ev": 1.25, "levels": [{"charges": "+1/0", "above_valence_edge_in_hse06_ev": null, "below_conduction_edge_in_hse06_ev": null, "notes_on_hse06": ["Here there is no value, as a carrier is spread over the cell at charge 0."]}], "states_in_hse06": [{"charge": "+1", "unpaired_electrons": 0, "lowest_of_the_charges_tried_at_fermi_levels": "throughout the gap", "formation_energy_in_r2scan_ev": -4.91, "correction_included_in_hse06_ev": 0.08, "bonds_of_the_added_Al": "O at 1.74, O at 1.78, O at 1.81, O at 1.82 Å", "unpaired_electrons_tried_in_either_method": [0], "starts": {"HSE06": 1, "r²SCAN": 6}, "largest_force_ev_per_angstrom": 0.045, "relaxed_positions_of_atoms_that_moved_over_0.15_angstrom": {"O8": [3.06, 1.29, 8.75], "O46": [4.31, 2.34, 3.57], "O54": [4.9, 3.78, 8.65], "Al105": [3.34, 3.01, 8.27]}}, {"charge": "0", "unpaired_electrons": 1, "carriers": "some spread over the cell", "bonds_of_the_added_Al": "O at 1.74, O at 1.78, O at 1.81, O at 1.82 Å", "atoms_with_most_spin": [{"atom": "Sn69", "spin": 0.04, "from_the_added_atom_angstrom": 3.5, "bonds": "O at 2.01, O at 2.04, O at 2.04, O at 2.05, O at 2.06 Å"}], "unpaired_electrons_tried_in_either_method": [1], "starts": {"HSE06": 4, "r²SCAN": 11}, "largest_force_ev_per_angstrom": 0.012, "relaxed_positions_of_atoms_that_moved_over_0.15_angstrom": {"O8": [3.05, 1.28, 8.76], "O46": [4.32, 2.34, 3.55], "O54": [4.89, 3.78, 8.65], "Al105": [3.33, 3.0, 8.27]}}]}